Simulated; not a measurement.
{"formula": "Ca2Au4InAl3", "space_group": "P-4m2", "property": "optical response and colour of a metal", "method": {"name": "r²SCAN", "program": "dft", "known_error": "In our tests on 21 metals, its reflectance near 633 nm missed the measured one by 4 percentage points in the median, but by 19 to 28 in copper, TiN and AuAl₂, and in an earlier test by 38 in VN."}, "notes": ["The spectrum is that of independent particles, without local fields or spin–orbit coupling. The free electrons' damping isn't calculated, but taken as 0.1 eV. The transitions between bands are smeared by 0.1 eV, and their lifetimes, which would smooth peaks and dips, are left out.", "A reflectance is a flat surface's at normal incidence, and the colour is that of its mirror reflection in daylight. They and ε are means over polarisations. The film is free-standing and has that mean ε, and the sunlight is AM1.5G. The sphere is far smaller than the wavelength, and a value for a range is a mean over photon energy. The dip is the lowest clear local minimum from 390 to 750 nm, and its place is only rough.", "r²SCAN puts the filled d bands of Au too high, so any transitions from them begin too low, in a true metal by some tenths of an eV.", "The lowest plasmon is taken as the first energy at which ε₁ rises through zero with an ε₂ under 2, or under 5 if that zero is sharp. The strongest peak of energy loss can lie far higher. Over 8 eV ε₁ often grazes zero, so the plasmon can be many eV wide, and another zero could have counted. Its energy hasn't been tested against measurement."], "values": {"unscreened_plasma_energy_of_free_electrons_eV": 5.29, "least_unscreened_plasma_energy_over_polarisations_eV": 3.07, "polarisation_of_plasmon_and_onset": "across c", "lowest_plasmon_eV": 8.26, "interband_onset_eV": null, "reflectance_percent": {"450 nm": 66, "550 nm": 71, "633 nm": 67, "650 nm": 68}, "permittivity_at_633_nm": {"ε1": -11, "ε2": 16}, "dip_in_reflectance": {"wavelength_nm": 600, "reflectance_percent": 66}, "interband_ε2": {"0.5 eV": 119, "0.75 eV": 71, "1 eV": 35, "1.25 eV": 22, "1.5 eV": 17, "2 eV": 16, "3 eV": 5.4, "5 eV": 5.6}, "plasmonic_quality_−ε1/ε2_at_633_nm": 0.68, "colour_CIELAB": {"L*": 87, "a*": -5, "b*": 3, "C*": 6}, "sunlight_absorbed_by_an_opaque_piece_percent": 28, "daylight_through_a_10_nm_film_percent": 27, "width_of_hyperbolic_range_eV": 0.0, "absorption_of_a_small_sphere_in_water_um2_per_um3": {"400 to 700 nm": 25, "700 to 1350 nm": 4.3}, "mean_interband_ε2_from_800_to_2500_nm": 48}, "structure": {"cell": {"a": 4.413, "c": 10.783}, "sites": [["Ca", "2g", 0, 0.5, 0.2434], ["Au", "1a", 0, 0, 0], ["Au", "1b", 0.5, 0.5, 0], ["Au", "2g", 0, 0.5, 0.6481], ["In", "1c", 0.5, 0.5, 0.5], ["Al", "1d", 0, 0, 0.5], ["Al", "2g", 0, 0.5, 0.8786]], "relaxed_in": "r²SCAN", "starting_structure": "a calculated one from the Alexandria database"}, "ground_state": {"method": "r²SCAN", "program": "dft", "energy_above_hull_meV_per_atom": 24, "magnetic_order": "none"}, "notes_on_the_results": {"notes": ["The free electrons' plasma energy is 5.29 eV (6.1 across c and 3.1 along c). The plasmon is given for light polarised across c, where the crystal conducts best. With the transitions between bands, the lowest plasmon lies at 8.26 eV, where that polarisation's ε₁ rises through zero and ε₂, with the free electrons' part, is 1.8.", "Up to 8 eV, the mean ε₂ of the transitions between bands has a local peak of 6.9 at 3.5 eV. For light polarised across c, the ε₂ of the transitions between bands is already over 1 at 0.3 eV, the lowest energy that is looked at, so no onset is given. A clear window, in which it stays under 1 just above the plasmon, is looked for only where the plasmon lies under 5 eV.", "At 633 nm, depending on the polarisation, it reflects 64% across c and 74% along c, a contrast of 10 points.", "The absorption of a small sphere of it in water has no strong, clear peak between 0.5 and 5 eV, but rises to 79 μm² per μm³ by 5 eV. The sphere's plasmon needs ε₁ near −3.5 and a small ε₂.", "From 0.3 eV, the lowest energy that is looked at, to 0.54 eV, ε₁ is negative for one polarisation and positive for another, and that is the widest of several such stretches. But to count as hyperbolic it has to be larger in size than ε₂ in both, and no such range is 0.05 eV wide. Within that stretch it comes nearest at 0.40 eV, where ε is −189 + 117i across c and 95 + 185i along c."]}, "run_times": {"this_property": ["r²SCAN single point with independent-particle optics (10 atoms, 294 k-points, 147-point k-mesh for the optics, 133 bands, k·p interpolation between the k-points): 81 s on 4 vCPUs (AMD EPYC)."]}}